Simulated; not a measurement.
{"formula": "ThSnTe3", "space_group": "P2_1/m", "property": "refractive index and optical absorption", "method": {"name": "r²SCAN+rVV10 by independent particles, moved to HSE06's gap, without excitons, local fields, phonons or spin–orbit coupling", "program": "dft", "known_error": "In our tests on 54 crystals with direct gaps over 1.2 eV, it missed the refractive index measured below the gap by 3% on average, while Abbe numbers were about a quarter too high, and absorption near the edge was often only half the measured."}, "notes": ["If p, d or f levels of Te form a band edge, spin–orbit coupling mixes them, which can brighten a weak or forbidden transition, though not one that parity forbids, and can shrink the spread between polarisations.", "The onsets share the error of HSE06's gap. In our tests on 150 semiconductors to which it gave 1 to 4 eV, HSE06 missed the measured gap by 0.3 eV on average, and was up to about 1 eV too narrow in ionic ones.", "The remaining notes are on the crystal's structure and ground state.", "Without spin–orbit coupling, a narrow gap in r²SCAN+rVV10 of a compound of Sb, Te, Hg or Tl can be too wide as well as too narrow."], "values": {"refractive_index_at_long_wavelengths": 3.81, "electronic_permittivity": 14.5, "refractive_index_at_589_nm": 4.92, "refractive_index_at_589_nm_by_polarisation": {"at 10° from c": 4.77, "along b": 4.88, "at 10° from a": 5.1}, "birefringence_at_long_wavelengths": 0.323, "birefringence_at_589_nm": 0.334, "abbe_number": null, "onset_of_direct_absorption_at_1_per_μm_eV": 1.26, "onset_above_band_gap_eV": 0.21, "onset_of_direct_absorption_at_10_per_μm_eV": 1.74, "direct_absorption_at_589_nm_per_μm": 21, "efficiency_of_an_ideal_solar_cell_0.5_μm_thick_by_direct_absorption_percent": 27.3}, "structure": {"cell": {"a": 8.665, "b": 4.37, "c": 9.553, "beta": 110.73}, "sites": [["Th", "2e", 0.014, 0.25, 0.2362], ["Sn", "2e", 0.5625, 0.25, 0.3065], ["Te", "2e", 0.1567, 0.25, 0.6059], ["Te", "2e", 0.1936, 0.25, 0.9935], ["Te", "2e", 0.6846, 0.25, 0.6407]], "relaxed_in": "r²SCAN+rVV10", "starting_structure": "a calculated one from the Alexandria database"}, "ground_state": {"method": "r²SCAN+rVV10", "program": "dft", "energy_above_hull_meV_per_atom": 21, "magnetic_order": "none"}, "notes_on_the_results": {"notes": ["Every transition is moved up by 0.20 eV, which makes the least direct gap 1.06 eV, as in HSE06. That is also its band gap, to within 0.02 eV.", "The transition across r²SCAN+rVV10's least direct gap, at Γ, is forbidden or nearly so: its Kane energy 2|p|²/m is under 0.01 eV. The first transition at that point whose mean Kane energy is 1 eV or more lies 0.82 eV higher.", "Some polarisation reaches 1 per μm at 1.18 eV, and at 1.45 eV all of them do, a spread of 0.27 eV. The first polarisation lies at 41° from a and the last along b, 90° apart.", "Up to 8 eV, the mean ε₂, smoothed by 0.1 eV, has a peak of 22 at 2.7 eV.", "Light of 589 nm lies above the direct gap, so the index there is the real part of a complex one, which we haven't tested and which can change fast with the wavelength. The mean index doesn't rise from 656 nm to 486, where it is 4.76 and 4.67, so it has no Abbe number.", "Sunlight (AM1.5G) offers 45.7 mA/cm² above the band gap of 1.05 eV, of which a film 500 nm thick on a mirror, with no reflection at its front, absorbs 39.4. With only the radiative loss of a perfect absorber with that gap, a film's efficiency would be 27.3%."]}, "run_times": {"this_property": ["HSE06 single point with band energies (10 atoms, 50 k-points, bands at 5 k-points): 52 s on 16 vCPUs (Intel Xeon).", "r²SCAN+rVV10 single point with independent-particle optics (10 atoms, 100 k-points, 50-point k-mesh for the optics, 157 bands, k·p interpolation between the k-points): 1.7 min on 4 vCPUs (Intel Xeon).", "r²SCAN+rVV10 single point with independent-particle optics (10 atoms, 100 k-points, 1 k-point for the optics, 41 empty bands): 56 s on 4 vCPUs (Intel Xeon).", "Together these used 24 vCPU-minutes."]}}